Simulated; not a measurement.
{"formula": "NdPt2Si2", "space_group": "P4/nmm", "property": "orbital make-up of the electronic states", "method": {"name": "r²SCAN, with Löwdin's projections of the states", "program": "our DFT code", "known_error": "In our tests on 61 crystals, our DFT code and VASP agreed within 0.05 eV on a centre and 1 point on a share nine times in ten, but another choice of orbitals often changes a share by 10 to 60% of itself, and typically moves a centre by 0.1 eV, or by 0.3 for an early metal's d and 0.7 for a metal's p."}, "notes": ["Our DFT code projects the states on free atoms' orbitals, made orthogonal by Löwdin's method, and our own script averages over energy, so counts and shares are approximate.", "A shell's centre is the mean energy of the middle 80% of its filled states, over all its element's atoms, and its marks are the means around their 10% and 90% points. Its count includes its share of the bonds, so a formally empty shell has one too.", "Energies are from the Fermi level, and states are counted down to −12 eV, or −17 for Nd 5d and Si 3p. A shell may have gaps between its marks, so its centre is a mean and needn't be a level. Weight in a distant band can pull a mark far out, and the centre too.", "Densities of states are of both spins, and are converged to about 5%, except beside narrow peaks and in dips. Those at the Fermi level are averaged over about 0.1 eV, so beside a steep edge they take in its tail.", "The rest of the states lies in shells that aren't named, such as most elements' outer s, or in no orbital, as between the atoms. Most metals' empty p shells aren't projected on, so their neighbours' counts and shares take in part of that weight.", "The d shell of Nd is wide enough to take in part of the neighbours' states, so its weight in the filled states and at the Fermi level can be too high.", "These states are calculated without spin–orbit coupling, which would split Pt 5d.", "The remaining notes are on the crystal's structure and ground state.", "Nd is calculated as trivalent, with its 4f electrons held in the core, so their moment and levels are left out. Its PAW file is pslibrary's, regenerated with an added f projector that was set by agreement with VASP.", "The ground state's values with spin–orbit coupling are our DFT code's without it, plus the changes that VASP finds in r²SCAN, since our DFT code can't add it with our PAW files that hold 4f electrons in the core."], "structure": {"origin_choice": 2, "cell": {"a": 4.255, "c": 9.818}, "sites": [["Nd", "2c", 0.25, 0.25, 0.2554], ["Pt", "2a", 0.75, 0.25, 0], ["Pt", "2c", 0.25, 0.25, 0.6208], ["Si", "2b", 0.75, 0.25, 0.5], ["Si", "2c", 0.25, 0.25, 0.8691]], "relaxed_in": "r²SCAN", "starting_structure": "a calculated one from the Materials Project"}, "values": {"filled_shells": {"Nd 5d": {"electrons_per_atom": 2.3, "centre_eV": -2.88, "lower_mark_eV": -8.1, "upper_mark_eV": -0.4}, "Pt 5d": {"electrons_per_atom": 8.9, "centre_eV": -4.4, "lower_mark_eV": -6.5, "upper_mark_eV": -2.2}, "Si 3p": {"electrons_per_atom": 2.8, "centre_eV": -4.11, "lower_mark_eV": -7.2, "upper_mark_eV": -0.8}}, "states_at_the_fermi_level_per_eV_per_atom": 0.45, "mean_states_per_eV_per_atom_in_ranges_from_the_fermi_level": {"−1.5 to 0 eV": 0.48, "−0.3 to 0 eV": 0.44, "0 to 0.3 eV": 0.43, "0 to 1.5 eV": 0.31}, "shares_at_the_fermi_level_percent": {"Nd 5d": 31, "Si 3p": 30, "Pt 5d": 28, "the rest": 11}, "states_at_the_fermi_level_per_eV_per_atom_of_its_element": {"Nd 5d": 0.7, "Pt 5d": 0.32, "Si 3p": 0.34}}, "ground_state": {"method": "r²SCAN", "program": "our DFT code", "energy_above_hull_meV_per_atom": 0, "magnetic_order_without_4f_moments": "none"}, "notes_on_the_results": {"notes": ["Within 1.5 eV of the Fermi level the density of states, per eV and atom and averaged over about 0.1 eV, is highest (0.55) at −0.45 eV. Within 1.5 eV of the Fermi level it is lowest (0.18) at the upper end of that range."]}, "run_times": {"this_property": ["Our DFT code, r²SCAN single point with density of states (10 atoms, 256 k-points, 1,792-point k-mesh for the density of states): 14 s on 16 vCPUs (AMD EPYC)."]}}